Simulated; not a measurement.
{"formula": "P", "space_group": "P-3m1", "property": "band gap", "method": {"name": "HSE06, without phonons or spin–orbit coupling, but for the values that name the coupling", "program": "dft"}, "notes": ["HSE06's band edges were sought on its k-mesh, at points where the ground state's bands lie at or near their edges, and where its own levels pointed to a narrower gap. So a place that symmetry doesn't fix is usually taken from those bands, and is only rough.", "Coordinates of k are in the reciprocal axes of the conventional cell."], "values": {"band_gap_eV": 0.81, "gap_type": "indirect", "valence_top_at": "A", "conduction_bottom_at": "near k = (0, 0.38, 0.1)", "least_direct_gap_eV": 2.46, "least_direct_gap_at": "near k = (0, 0.23, 0.42)", "band_gap_with_spin_orbit_eV": 0.81}, "measured": ["Measured on P (black phosphorus): band gap 0.3 eV (multilayer).", "Measured on P (black phosphorus (orthorhombic), Cmce): band gap 0.33 eV (4.4 K, scanning tunneling spectroscopy).", "Measured on P (black phosphorus, Cmce): band gap 0.3 eV (direct)."], "structure": {"cell": {"a": 3.27, "c": 4.658}, "sites": [["P", "2d", "1/3", "2/3", 0.1317]], "relaxed_in": "r²SCAN+rVV10", "starting_structure": "a calculated one from the Alexandria database"}, "ground_state": {"method": "r²SCAN+rVV10", "program": "dft", "energy_above_hull_meV_per_atom": 53, "band_gap_eV": 0.32, "magnetic_order": "none"}, "notes_on_the_results": {"notes": ["Spin–orbit coupling doesn't change the gap in r²SCAN on this structure, and so is taken not to change HSE06's.", "The remaining notes are on the crystal's structure and ground state.", "The crystal lies 53 meV per atom above another structure of this formula, in space group P2/c."], "on_the_method": {"known_error": "In our tests on 27 semiconductors to which it gave under 1 eV, HSE06 missed the measured gap by 0.2 eV on average."}}, "run_times": {"this_property": ["HSE06 single point with band energies (2 atoms, 384 k-points, bands at 3 k-points): 7 s on 16 vCPUs (AMD EPYC).", "r²SCAN single point, 2 runs (2 atoms): 5 s (240 k-points) and 6 s (972 k-points) on 4 vCPUs (AMD EPYC).", "r²SCAN single point with band energies, 2 runs (2 atoms, 700 k-points): 5 s (bands at 34 k-points) and 6 s (bands at 327 k-points) on 4 vCPUs (AMD EPYC).", "r²SCAN+SOC single point with band energies (2 atoms, 384 k-points, with a search for the band edges over many further k-points): 9 s on 4 vCPUs (AMD EPYC).", "Together these used 3.9 vCPU-minutes.", "Of these, the runs added for a study of the band edges with spin–orbit coupling (methods run: r²SCAN, r²SCAN+SOC) used 2.1 vCPU-minutes.", "A calculation may also rest on runs that weren't added for it."]}}